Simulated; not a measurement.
{"formula": "Sr3(PO4)2", "space_group": "R-3m", "property": "relaxed structure and ground state", "method": {"name": "BEEF-vdW", "program": "VASP 6.6.1", "in_general": "The crystal is relaxed with density functional theory in VASP, a plane-wave PAW code, using BEEF-vdW, a nonlocal van der Waals functional that was trained on molecules, solids and surfaces, with spin. DFT starts from a learned potential's guess (PET-MAD or PET-OMat) where that lies near the starting structure, and from the starting structure too where the guess goes far. A few collinear magnetic orders are tried wherever a moment survives, and the relaxation keeps the starting symmetry unless such an order lowers it. All this is at 0 K, for perfectly ordered crystals, without zero-point energy, spin–orbit coupling or a Hubbard U. VASP gives the energies, forces and stresses, and our own optimiser moves the atoms and the cell, with the stress corrected for the finite cutoff."}, "values": {"volume_Å3_per_atom": 13.37, "density_g_per_cm3": 4.32, "formation_energy_eV_per_atom": -2.938, "band_gap_eV": 5.63, "least_direct_gap_eV": 5.84, "magnetic_order": "none"}, "structure": {"cell": {"a": 5.475, "c": 20.093}, "sites": [["Sr", "3a", 0, 0, 0], ["Sr", "6c", 0, 0, 0.2078], ["P", "6c", 0, 0, 0.4065], ["O", "6c", 0, 0, 0.3299], ["O", "18h", 0.1549, 0.8451, 0.5673]], "relaxed_in": "BEEF-vdW", "starting_structure": "a measured one from the Crystallography Open Database", "before_relaxation": {"space_group": "R-3m", "cell": {"a": 5.388, "c": 19.786}, "sites": [["Sr", "3a", 0, 0, 0], ["Sr", "6c", 0, 0, 0.2067], ["P", "6c", 0, 0, 0.4065], ["O", "6c", 0, 0, 0.3284], ["O", "18h", 0.1562, 0.8438, 0.5669]]}}, "measured": ["Measured at 300 K: a = 5.388 Å and c = 19.786 Å (Ji et al., The Journal of Physical Chemistry C, 2015; COD 1529463). The relaxed volume is 4.9% larger. In the measured cell, the relaxed fractional coordinates put every atom within 0.03 Å of its measured place."], "notes_on_the_results": {"notes": ["Relaxed Sr₃(PO₄)₂: space group R-3m, 13 atoms in the primitive cell, 13.37 Å³ per atom, 4.32 g/cm³", "Neighbours: Sr1 has 12 O (6 at 2.62 and 6 at 3.16 Å). Sr2 has 10 O (1 at 2.45, 3 at 2.76 and 6 at 2.79 Å). P has 4 O (1 at 1.54 and 3 at 1.56 Å). O1 has 1 P at 1.54 Å and 4 Sr (1 at 2.45 and 3 at 3.16 Å). O2 has 1 P at 1.56 Å and 4 Sr (1 at 2.62, 1 at 2.76 and 2 at 2.79 Å). The shortest Sr–P distance is 3.33 Å and Sr–Sr 3.57 Å.", "Formation energy: −2.938 eV per atom, from fcc Sr (space group Fm-3m), black P (space group Cmce; measured enthalpies usually start from red P or else from white P, which lies higher) and O₂ molecules.", "Magnetism: no moments survive from a start with parallel spins.", "Band gap (BEEF-vdW): 5.63 eV, indirect, from the zone-boundary point k = (0, 0, 1.5) to Γ. The least direct gap is 5.84 eV, at Γ. Here k is in the reciprocal axes of the conventional cell."]}, "run_times": {"this_calculation": ["VASP, BEEF-vdW single point, 2 runs (13 atoms): 62 s (36 k-points, spin-polarised, light settings) and 93 s (196 k-points) on 16 vCPUs (AMD EPYC).", "The learned potential PET-OMat, finite-difference Hessian to precondition DFT's relaxation (13 atoms): 14 s on 4 vCPUs (AMD EPYC).", "VASP, BEEF-vdW relaxation (13 atoms, 36 k-points, 3 steps): 1.9 min on 16 vCPUs (AMD EPYC).", "VASP, BEEF-vdW single point with band energies (13 atoms, 108 k-points, bands at 67 k-points): 2.2 min on 16 vCPUs (AMD EPYC).", "Together these used 1.8 vCPU-hours."]}}